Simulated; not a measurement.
{"formula": "Cs4K2Cd2O", "space_group": "C2/m", "property": "relaxed structure and formation energy", "method": {"name": "r²SCAN", "program": "dft", "known_error": "On alloys and other crystals with few anions or none in our tests, it missed measured formation enthalpies by 0.05 eV per atom and volumes by 1.5% on average. Its competing phases and elements may have used any of our builds. Put on one zero, their energies agreed within 0.13 meV per atom in nine of ten, but about one magnetic run in fifty ended in another state."}, "notes": ["A learned potential took the relaxation's first steps, and DFT finished it. No distortion of lower symmetry was looked for, except any that an order of spins or orbitals brings, so the crystal may be unstable against one.", "The hull is built from a list of measured and predicted phases of these elements, in the same method. Most of those were relaxed by a learned potential and then loosely by DFT, which in a few left the potential's cell as it was.", "The states at the Fermi level are averaged over about 0.1 eV.", "The formation energy is relative to bcc Cs, bcc K, hcp Cd and O₂ molecules.", "Our list of phases has no other structure of this formula, so none was compared."], "caution": "Some of these results are doubtful; see the notes after them.", "structure": {"cell": {"a": 14.711, "b": 8.277, "c": 7.307, "beta": 100.79}, "sites": [["Cs", "8j", 0.0762, 0.2457, 0.7997], ["K", "4i", 0.1596, 0, 0.241], ["Cd", "4i", 0.32, 0, 0.715], ["O", "2a", 0, 0, 0]], "relaxed_in": "r²SCAN", "before_relaxation": {"source": "a calculated one from the Alexandria database", "space_group": "C2/m", "cell": {"a": 14.728, "b": 8.597, "c": 7.409, "beta": 96.33}, "sites": [["Cs", "8j", 0.0852, 0.2415, 0.8007], ["K", "4i", 0.1467, 0, 0.2477], ["Cd", "4i", 0.3296, 0, 0.7055], ["O", "2a", 0, 0, 0]]}}, "values": {"formation_energy_eV_per_atom": -0.349, "energy_above_hull_meV_per_atom": 84, "cohesive_energy_eV_per_atom": 1.39, "band_gap_eV": 0.0, "states_at_fermi_level_per_eV_per_atom": 0.33, "unenhanced_sommerfeld_coefficient_mJ_per_K2_per_mol_of_atoms": 0.78, "density_g_per_cm3": 3.23, "volume_Å3_per_atom": 48.56, "magnetic_order": "antiferromagnetic", "kind_of_order_is_decided_in_this_method": true, "net_moment_μB_per_formula_unit": 0.0, "dimensions_of_bonding": 3, "is_polar": false, "nearest_neighbours_Å": {"K–O": 2.66, "Cs–O": 2.86, "K–Cd": 3.81}, "neighbours": {"Cs": "1 O at 2.86 Å, 2 K at 3.82 and 3.98 Å, 3 Cs (1 at 4.01, 1 at 4.07 and 1 at 4.21 Å) and 3 Cd (1 at 4.16, 1 at 4.26 and 1 at 4.27 Å)", "K": "1 O at 2.66 Å, 3 Cd (1 at 3.81 and 2 at 4.16 Å) and 4 Cs (2 at 3.82 and 2 at 3.98 Å)", "Cd": "3 K (1 at 3.81 and 2 at 4.16 Å) and 6 Cs (2 at 4.16, 2 at 4.26 and 2 at 4.27 Å)", "O": "2 K at 2.66 Å and 4 Cs at 2.86 Å [OK₂Cs₄ octahedron]"}, "lowest_mixture_of_other_formulas": [{"formula": "Cs11O3", "space_group": "P2_1/c", "share_of_atoms": 0.467, "formation_energy_eV_per_atom": -0.767, "structure_is_from": "the Materials Project"}, {"formula": "K2Cd3", "space_group": "Immm", "share_of_atoms": 0.37, "formation_energy_eV_per_atom": -0.094, "structure_is_from": "Alexandria"}, {"formula": "Cs7O", "space_group": "P-6m2", "share_of_atoms": 0.089, "formation_energy_eV_per_atom": -0.453, "structure_is_from": "the Materials Project"}, {"formula": "K", "share_of_atoms": 0.074}], "energy_above_that_mixture_meV_per_atom": 84}, "notes_on_the_results": {"notes": ["Only some starts reach its moments, and DFT often gives such a metal moments that the real one lacks, so this one's may not be real."]}, "run_times": {"relaxation_and_ground_state": ["The learned potential PET-MAD, first guess at the structure, which DFT may not use (9 atoms): 15 s on 4 vCPUs (AMD EPYC).", "r²SCAN single point, 2 runs (9 atoms): 19 s (80 k-points, light settings) and 46 s (24 k-points, spin-polarised) on 4 vCPUs (Intel Xeon).", "r²SCAN single point, 27 runs (spin-polarised, light settings): from 13 s (9 atoms, 80 k-points) to 54 s (18 atoms, 50 k-points) on 16 vCPUs, summing to 14 min.", "r²SCAN relaxation, 6 runs: from 48 s (9 atoms, 216 k-points, 6 steps) to 1.8 min (9 atoms, 96 k-points, spin-polarised, 7 steps) on 16 vCPUs (Intel Xeon), summing to 8.2 min.", "r²SCAN single point with band energies (18 atoms, 108 k-points, bands at 78 k-points, spin-polarised): 2.2 min on 16 vCPUs (Intel Xeon).", "Together these used 6.7 vCPU-hours."]}}